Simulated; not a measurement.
{"material": "amorphous SiO₂/largely crystalline HfO₂ with an oxide layer of Ce, at 3.6×10¹⁴ cations/cm²", "family": "thinner and thicker dipole layers between amorphous silica and largely crystalline hafnia", "design": {"dopant": "Ce", "codopant": null, "share": 50, "cations": 4}, "added_cations_1e14_per_cm2": {"Ce": 3.63}, "method": "Learned potentials made this structure. NEP89 quenched the two films, and PET-MAD relaxed them, and then, with every mass set to 25 u, melted the middle of the stack at 5000 K, held it at 3200 K for 4.5 ps, cooled it to 1400 K in 9 ps and then to 100 K, and relaxed it. r²SCAN at 500 eV (PAW, Γ point, dipole correction) then relaxed it for up to 12 steps, towards 0.12 eV/Å. Atoms tagged 0 stayed where the potentials put them, and those tagged 2 moved as one body. The undoped stacks' and crystalline oxides' values were calculated beforehand in the DFT code, with the same PAW files. A threshold shift is the vacuum step of a blank, which is the same stack with a layer of HfO₂, less this stack's. The blank's layer has as many cations as this one. What HSE06 adds to the blank is taken from a blank with eight. No cell was tested for whether bonds still join the silica to the hafnia.", "check_against_measurements": "At this dose the method failed its check. With La, Al and Y, mean shifts from the blank were 0.165 V off, where predicting no shift gives 0.166, though the three came out in the measured order. From the stack with no layer, which wasn't the check's zero, they were 0.05 V off. The measured values were interpolated or scaled from other doses, and the other elements and quantities are unchecked at this one. No measured shift was compared for Ce.", "limits": "There is no silicon channel, gate metal or fixed charge, and the layer was put at the interface by hand. The potentials have no explicit long-range electrostatics. PET-MAD's energies favour large dipoles more than r²SCAN's do, so it probably exaggerates differences between layers. The slab's free faces can set its gap. The melt's height is fixed by an assumed volume for each oxide, which the added thickness mostly repeats.", "note": "This is one small glass. Its step scatters from glass to glass by 0.6 to 1.2 V, depending on the layer, so only the mean of many is a prediction. A state's shares are as the DFT code divides it among the atoms, and another division would give other shares.", "zero_of_the_shifts": "The blank only adds HfO₂ to HfO₂, which should shift nothing, yet its vacuum step lies 0.21 ± 0.05 V from that of the stack with no layer, for an unknown cause. So the zero of these shifts is unsure by about that much, and those from the blank were mostly more negative than the measured ones.", "threshold_shift_of_all_cells_V": {"mean": -0.343, "standard_error": 0.061, "cells": 125, "mean_from_the_stack_with_no_layer": -0.133}, "r2SCAN": {"vacuum_step_hafnia_less_silica_eV": -0.539, "slab_gap_eV": 1.132, "highest_filled_state_shares": {"O": 0.94, "Si": 0.0, "Hf": 0.05, "Ce": 0.01}, "lowest_empty_state_shares": {"O": 0.04, "Si": 0.0, "Hf": 0.0, "Ce": 0.96}, "threshold_shift_V": -0.448, "largest_force_left_eV_per_angstrom": 0.1, "dopants": {"Ce": {"effective_coordination_number": 4.99, "oxygen_bond_angstrom": 2.205, "share_of_its_oxygens_on_Si": 0.41, "share_of_its_oxygens_on_Hf": 0.73}}, "Si_O_Si_bridges": 42, "oxygens_on_one_Si": 12, "O_O_bonds": 0}, "structure_from_the_learned_potentials": {"cell_angstrom": [10.5, 10.5, 28.0], "elements": "O O O O O O Si O O O O Si O Si O O O O O O Si Si O O O Si O O Si Si O O Si O O O Si Si O O O Si O Si O Si O O O O O Si Si Si O O Si Si O Si O Si O Si O O O Si O O O Si O O O Hf O O O Hf Hf Hf O O O Hf Hf O O O O O O O O O O O Hf O O Hf O Hf O Hf O O Hf Hf O O Hf O O Hf Hf Hf O O O O O Hf Hf Hf O O O O O O Hf O O O Hf Hf O O Hf Hf O O O Ce O O O Ce Ce O O O O Ce", "tags": "100011010110110101000100011010111101001101001011100110001101101100100010121122221211212212122221111112212112212121122112222121111212211211122212111111111111", "positions_angstrom": [[3.046, 5.255, 12.842], [0.661, 9.747, 8.162], [6.392, 0.08, 5.897], [7.056, 6.276, 7.787], [0.497, 3.316, 12.157], [6.556, 4.627, 9.766], [3.548, 4.322, 8.409], [3.168, 10.477, 14.47], [1.014, 5.761, 5.539], [1.462, 9.383, 10.643], [1.926, 1.229, 12.522], [2.032, 4.522, 5.838], [5.256, 5.941, 11.679], [7.646, 8.869, 9.555], [0.21, 8.219, 6.044], [8.678, 2.168, 9.471], [8.786, 9.761, 6.887], [3.9, 5.249, 9.659], [6.623, 9.384, 8.311], [3.448, 2.837, 9.056], [7.683, 5.137, 8.718], [3.795, 6.566, 12.311], [4.848, 4.446, 7.44], [6.923, 8.059, 5.962], [3.56, 4.6, 5.186], [9.868, 6.87, 9.331], [6.533, 3.144, 13.203], [0.083, 6.417, 7.95], [1.51, 10.41, 9.427], [8.781, 2.547, 7.911], [9.618, 1.216, 11.807], [4.918, 3.298, 11.187], [3.239, 1.244, 13.495], [6.18, 9.55, 17.862], [0.452, 0.403, 5.784], [3.422, 2.595, 14.407], [10.4, 6.648, 6.34], [6.131, 1.59, 6.464], [9.065, 4.968, 12.979], [8.348, 10.174, 10.169], [1.228, 3.154, 5.389], [10.215, 3.94, 13.477], [7.602, 1.926, 7.024], [0.953, 1.858, 6.35], [0.292, 7.095, 10.632], [5.069, 4.354, 5.833], [8.793, 5.715, 9.793], [7.122, 7.942, 10.766], [9.618, 2.681, 14.365], [2.431, 1.623, 6.96], [10.278, 2.245, 7.404], [0.664, 1.772, 11.641], [8.408, 1.159, 10.717], [3.51, 1.493, 8.152], [5.62, 2.829, 5.512], [5.017, 1.381, 7.618], [9.418, 1.439, 15.367], [5.779, 2.259, 12.076], [8.871, 6.285, 5.854], [5.148, 4.75, 10.566], [0.99, 1.34, 10.075], [7.275, 6.494, 6.195], [8.939, 8.109, 8.898], [1.456, 7.968, 11.422], [2.263, 4.556, 7.45], [8.531, 4.134, 7.779], [6.936, 1.489, 11.28], [10.399, 9.663, 6.716], [6.222, 5.468, 5.44], [3.064, 0.186, 8.961], [2.913, 7.291, 11.161], [7.186, 9.444, 6.776], [9.145, 4.24, 17.094], [4.012, 10.262, 22.802], [3.866, 6.72, 19.11], [9.447, 7.986, 18.708], [9.249, 2.615, 20.8], [7.509, 7.822, 22.756], [7.514, 10.264, 22.804], [5.76, 3.863, 22.384], [5.746, 2.857, 18.686], [7.511, 1.204, 21.279], [0.612, 3.968, 18.789], [2.26, 4.129, 16.753], [4.01, 2.569, 22.751], [0.562, 0.234, 17.514], [4.015, 6.449, 21.278], [9.262, 0.085, 20.99], [4.158, 3.948, 18.712], [4.009, 5.012, 22.81], [0.751, 4.678, 14.5], [2.255, 2.609, 20.799], [0.515, 5.009, 22.814], [9.257, 7.863, 20.798], [5.764, 0.086, 20.987], [7.562, 1.48, 19.004], [0.058, 0.295, 15.416], [1.311, 7.328, 16.848], [2.432, 2.994, 18.577], [0.515, 6.678, 19.162], [3.077, 6.462, 15.347], [5.764, 9.114, 22.376], [5.757, 2.612, 20.796], [5.105, 6.918, 15.24], [7.51, 5.014, 22.814], [9.353, 2.955, 18.726], [9.481, 1.736, 17.038], [0.505, 2.567, 22.754], [9.259, 3.864, 22.388], [5.499, 7.827, 18.667], [5.763, 5.333, 20.994], [6.862, 6.906, 14.094], [7.512, 6.452, 21.284], [5.992, 6.598, 17.073], [2.195, 9.538, 17.02], [2.265, 9.111, 22.377], [0.515, 6.446, 21.282], [7.499, 0.376, 17.322], [3.883, 9.198, 18.908], [2.271, 7.858, 20.792], [7.504, 2.571, 22.757], [4.019, 7.82, 22.75], [9.263, 5.337, 21.002], [2.197, 7.993, 18.612], [4.011, 1.2, 21.276], [2.828, 4.554, 14.71], [0.602, 9.234, 18.956], [9.1, 6.762, 17.165], [0.365, 1.445, 19.159], [0.52, 7.817, 22.748], [4.918, 4.814, 14.984], [2.263, 5.331, 20.992], [9.262, 9.116, 22.382], [2.342, 1.411, 17.344], [7.812, 1.03, 15.364], [0.513, 10.258, 22.807], [7.586, 5.441, 17.651], [3.995, 0.032, 17.455], [7.547, 4.1, 19.162], [2.26, 0.083, 20.988], [0.51, 1.199, 21.281], [2.261, 3.863, 22.384], [4.412, 8.644, 16.112], [5.764, 7.862, 20.792], [6.48, 3.82, 16.918], [7.627, 6.42, 12.322], [9.041, 9.659, 17.621], [4.24, 7.64, 13.428], [5.542, 1.43, 16.959], [0.494, 5.397, 16.97], [5.823, 2.864, 15.163], [4.699, 1.213, 12.707], [1.211, 8.118, 13.004], [7.483, 6.963, 19.16], [4.16, 1.392, 19.131], [2.339, 8.537, 14.914]]}, "structure_after_r2SCAN": {"cell_angstrom": [10.5, 10.5, 28.0], "elements": "O O O O O O Si O O O O Si O Si O O O O O O Si Si O O O Si O O Si Si O O Si O O O Si Si O O O Si O Si O Si O O O O O Si Si Si O O Si Si O Si O Si O Si O O O Si O O O Si O O O Hf O O O Hf Hf Hf O O O Hf Hf O O O O O O O O O O O Hf O O Hf O Hf O Hf O O Hf Hf O O Hf O O Hf Hf Hf O O O O O Hf Hf Hf O O O O O O Hf O O O Hf Hf O O Hf Hf O O O Ce O O O Ce Ce O O O O Ce", "tags": "100011010110110101000100011010111101001101001011100110001101101100100010121122221211212212122221111112212112212121122112222121111212211211122212111111111111", "positions_angstrom": [[2.927, 5.351, 12.72], [0.661, 9.747, 8.162], [6.392, 0.08, 5.897], [7.056, 6.276, 7.787], [0.418, 3.358, 12.058], [6.544, 4.645, 9.761], [3.548, 4.322, 8.409], [3.127, 10.648, 14.554], [1.014, 5.761, 5.539], [1.405, 9.446, 10.641], [1.879, 1.276, 12.495], [2.032, 4.522, 5.838], [5.214, 5.957, 11.656], [7.644, 8.885, 9.535], [0.21, 8.219, 6.044], [8.649, 2.184, 9.473], [8.786, 9.761, 6.887], [3.884, 5.269, 9.643], [6.623, 9.384, 8.311], [3.448, 2.837, 9.056], [7.683, 5.137, 8.718], [3.74, 6.635, 12.223], [4.848, 4.446, 7.44], [6.923, 8.059, 5.962], [3.56, 4.6, 5.186], [9.852, 6.866, 9.32], [6.525, 3.181, 13.11], [0.083, 6.417, 7.95], [1.497, 10.443, 9.41], [8.781, 2.547, 7.911], [9.593, 1.215, 11.783], [4.897, 3.301, 11.138], [3.182, 1.332, 13.484], [5.941, 9.734, 17.701], [0.452, 0.403, 5.784], [3.333, 2.738, 14.304], [10.4, 6.648, 6.34], [6.131, 1.59, 6.464], [8.975, 5.044, 12.834], [8.378, 10.174, 10.136], [1.228, 3.154, 5.389], [10.108, 4.003, 13.347], [7.602, 1.926, 7.024], [0.953, 1.858, 6.35], [0.283, 7.117, 10.598], [5.069, 4.354, 5.833], [8.785, 5.717, 9.792], [7.067, 7.985, 10.741], [9.453, 2.781, 14.225], [2.431, 1.623, 6.96], [10.278, 2.245, 7.404], [0.624, 1.804, 11.591], [8.38, 1.155, 10.698], [3.51, 1.493, 8.152], [5.62, 2.829, 5.512], [5.017, 1.381, 7.618], [9.212, 1.547, 15.226], [5.757, 2.262, 12.027], [8.871, 6.285, 5.854], [5.13, 4.762, 10.546], [0.968, 1.382, 10.029], [7.275, 6.494, 6.195], [8.913, 8.094, 8.885], [1.434, 8.008, 11.364], [2.263, 4.556, 7.45], [8.531, 4.134, 7.779], [6.886, 1.43, 11.246], [10.399, 9.663, 6.716], [6.222, 5.468, 5.44], [3.064, 0.186, 8.961], [2.899, 7.378, 11.054], [7.186, 9.444, 6.776], [8.917, 4.399, 16.948], [3.776, 10.461, 22.651], [3.636, 6.917, 18.951], [9.217, 8.161, 18.569], [9.013, 2.814, 20.649], [7.273, 8.021, 22.605], [7.279, 10.464, 22.653], [5.524, 4.062, 22.233], [5.519, 3.05, 18.551], [7.275, 1.403, 21.128], [0.389, 4.155, 18.621], [2.076, 4.284, 16.607], [3.774, 2.768, 22.6], [0.334, 0.404, 17.391], [3.779, 6.648, 21.127], [9.026, 0.284, 20.839], [3.936, 4.139, 18.57], [3.773, 5.211, 22.659], [0.614, 4.766, 14.367], [2.019, 2.808, 20.648], [0.279, 5.208, 22.663], [9.021, 8.062, 20.648], [5.528, 0.285, 20.836], [7.336, 1.664, 18.851], [-0.148, 0.407, 15.287], [1.142, 7.494, 16.686], [2.214, 3.171, 18.434], [0.292, 6.867, 18.998], [2.92, 6.572, 15.212], [5.528, 9.313, 22.225], [5.522, 2.811, 20.645], [4.94, 7.017, 15.143], [7.274, 5.213, 22.663], [9.128, 3.129, 18.58], [9.256, 1.892, 16.879], [0.269, 2.766, 22.604], [9.023, 4.063, 22.238], [5.268, 8.019, 18.52], [5.527, 5.532, 20.843], [6.782, 6.95, 14.082], [7.276, 6.651, 21.133], [5.788, 6.742, 16.968], [1.979, 9.716, 16.906], [2.03, 9.31, 22.226], [0.28, 6.645, 21.131], [7.27, 0.542, 17.188], [3.664, 9.403, 18.765], [2.035, 8.057, 20.641], [7.268, 2.77, 22.606], [3.783, 8.019, 22.599], [9.027, 5.536, 20.851], [1.984, 8.183, 18.482], [3.776, 1.399, 21.126], [2.676, 4.675, 14.608], [0.371, 9.418, 18.812], [8.896, 6.931, 17.022], [0.127, 1.636, 19.007], [0.284, 8.016, 22.598], [4.783, 4.947, 14.833], [2.027, 5.53, 20.841], [9.027, 9.314, 22.231], [2.099, 1.59, 17.198], [7.613, 1.134, 15.208], [0.277, 10.457, 22.656], [7.382, 5.619, 17.538], [3.765, 0.233, 17.305], [7.325, 4.291, 19.042], [2.024, 0.282, 20.837], [0.275, 1.398, 21.13], [2.025, 4.062, 22.233], [4.184, 8.696, 16.048], [5.528, 8.06, 20.641], [6.272, 3.995, 16.794], [7.514, 6.504, 12.304], [8.801, 9.829, 17.496], [4.202, 7.728, 13.31], [5.335, 1.615, 16.808], [0.276, 5.552, 16.823], [5.685, 3.012, 15.045], [4.652, 1.269, 12.703], [1.171, 8.153, 12.938], [7.268, 7.162, 19.014], [3.922, 1.592, 18.964], [2.169, 8.644, 14.884]]}, "run_times": ["melt and quench of 2 cells with the learned potential PET-MAD, 64 runs (156 atoms): 2,606 to 5,207 s each on 4 vCPUs (AMD EPYC, Intel Xeon).", "r²SCAN relaxation, 128 runs (156 atoms): 310 to 4,120 s each on 16 vCPUs (AMD EPYC, Intel Xeon).", "HSE06 single point, 4 runs (156 atoms): 414 to 1,351 s each on 16 vCPUs (AMD EPYC)."]}